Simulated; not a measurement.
{"formula": "KVOBr4", "space_group": "C2", "property": "orbital make-up of the electronic states", "method": {"name": "r²SCAN+rVV10, with Löwdin's projections of the states", "program": "our DFT code", "known_error": "In our tests on 61 crystals, our DFT code and VASP agreed within 0.05 eV on a centre and 1 point on a share nine times in ten, but another choice of orbitals often changes a share by 10 to 60% of itself, and typically moves a centre by 0.1 eV, or by 0.3 for an early metal's d and 0.7 for a metal's p."}, "notes": ["Our DFT code projects the states on free atoms' orbitals, made orthogonal by Löwdin's method, and our own script averages over energy, so counts and shares are approximate.", "A shell's centre is the mean energy of the middle 80% of its filled states, over all its element's atoms, and its marks are the means around their 10% and 90% points. Its count includes its share of the bonds, so a formally empty shell has one too.", "What a shell has below the lowest energy that is counted, as in the 2s bands of N, O and F, is left out, so its count can be short.", "Energies are from the valence-band top, and states are counted down to −12 eV, or −17 for K 3p. A shell may have gaps between its marks, so its centre is a mean and needn't be a level. Weight in a distant band can pull a mark far out, and the centre too.", "The shares of the highest filled and the lowest empty state are means over any states that are degenerate with them. Those within 0.3 eV can differ, since a flatter band nearby can outweigh that state.", "The rest of the states lies in shells that aren't named, such as most elements' outer s, or in no orbital, as between the atoms. Most metals' empty p shells aren't projected on, so their neighbours' counts and shares take in part of that weight.", "These states are calculated without spin–orbit coupling, which would split Br 4p."], "caution": "The crystal's structure or ground state is in some doubt; see the notes after the results.", "values": {"filled_shells": {"K 3p": {"electrons_per_atom": 6.0, "centre_eV": -12.04, "lower_mark_eV": -12.1, "upper_mark_eV": -12.0}, "V 3d": {"electrons_per_atom": 3.2, "centre_eV": -3.32, "lower_mark_eV": -4.7, "upper_mark_eV": -1.7}, "O 2p": {"electrons_per_atom": 4.5, "centre_eV": -4.1, "lower_mark_eV": -5.1, "upper_mark_eV": -2.1}, "Br 4p": {"electrons_per_atom": 5.4, "centre_eV": -1.54, "lower_mark_eV": -3.2, "upper_mark_eV": -0.3}}, "shares_within_0.3_eV_of_the_valence_band_top_percent": {"Br 4p": 98, "V 3d": 1, "the rest": 1}, "shares_within_0.3_eV_of_the_conduction_band_bottom_percent": {"V 3d": 77, "Br 4p": 21, "the rest": 2}, "shares_of_the_highest_filled_state_percent": {"Br 4p": 97, "V 3d": 2, "the rest": 1}, "shares_of_the_lowest_empty_state_percent": {"V 3d": 82, "Br 4p": 15, "the rest": 2}}, "structure": {"cell": {"a": 12.672, "b": 4.078, "c": 7.344, "beta": 107.56}, "sites": [["K", "2a", 0, 0, 0], ["V", "2b", 0, 0.4035, 0.5], ["O", "2b", 0, 0.0161, 0.5], ["Br", "4c", 0.139, 0.5045, 0.3399], ["Br", "4c", 0.1449, 0.5022, 0.8045]], "relaxed_in": "r²SCAN+rVV10", "starting_structure": "a calculated one from the Alexandria database"}, "ground_state": {"method": "r²SCAN+rVV10", "program": "our DFT code", "energy_above_hull_meV_per_atom": 15, "magnetic_order": "none"}, "notes_on_the_results": {"notes": ["The highest energy at which K 3p holds most of the states is −11.94 eV, and the next band begins 6.45 eV above that.", "The remaining notes are on the crystal's structure and ground state.", "At its size, the gap in r²SCAN+rVV10 is typically 20 to 40% too narrow, by our tests, and can be under half the real one."]}, "run_times": {"this_property": ["Our DFT code, r²SCAN+rVV10 single point with density of states (7 atoms, 256 k-points, 1,568-point k-mesh for the density of states): 77 s on 16 vCPUs (Intel Xeon)."]}}